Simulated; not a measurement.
{"property": "hyperfine couplings of a paramagnetic defect, as ESR and ENDOR would see them", "host": "wurtzite AlN", "formula": "AlN", "defect": "Ca on a site of Al next to Ga on a site of Al", "symbol": "Ca_Al–Ga_Al", "charge": 0, "spin_S": "1/2", "method": "Every coupling is calculated by DFT, and not measured, in the plane-wave PAW program VASP 6.6.1 (a patched build), with the tensors as in Szász, Hornos, Marsman and Gali (Phys. Rev. B 88, 075202). Each is under its method's name: the screened hybrid HSE06; DD-PBE0, an unscreened hybrid with a share of 1/ε∞ = 0.236 of exact exchange (with ε∞ from r²SCAN in our DFT code); the meta-GGA r²SCAN; or the GGA PBEsol. With less exact exchange a trapped carrier tends to spread further. The cell has 160 sites, on r²SCAN's lattice from our DFT code, with the Γ point alone, a cutoff of 405 eV and the PAW files Al_GW, Ca_sv_GW, Ga_d_GW and N. The starting structure and the spin came from an earlier search over sites, shapes and spins, in r²SCAN and HSE06 in our DFT code. HSE06 relaxed it at that spin, aiming at forces under 0.05 eV/Å. Each method was then made self-consistent at that one structure and spin, from HSE06's orbitals. To show the one k-point's error, which is probably smaller in the hybrids, PBEsol was also run on a 2×2×2 Monkhorst–Pack mesh. The contact term includes VASP's perturbative term for the core's polarisation at N, which VASP finds with a GGA's potential in every method. It leaves out the frozen core's polarisation at Al, Ca and Ga. The calculation is scalar-relativistic, with no spin–orbit coupling, and so has no g shift and no orbital term. It has no vibrations either. Nuclear spins, moments and abundances are from EasySpin's table, after Stone (IAEA INDC(NDS)-0658 and 0650).", "lab_check": "For nuclei other than transition-metal guests' own, the method passed its check against 73 measured couplings of 45 centres: HSE06's median error in a coupling's size was 7%, with 65 within 30%. DD-PBE0's was 7%, r²SCAN's 10% and PBEsol's 19%. HSE06's median error in 16 measured quadrupole couplings' sizes was 8%, and 58 of 71 centres had the point group of their source's model. Signs weren't checked, and many of the measured values were read from abstracts or from others' tables. Another 8 measured centres have no finished calculation.", "known_error": "In tests in HSE06 on a few centres, the largest coupling of the atom with the most spin changed by up to 7% in a cell twice as large (5 centres, in SiC, AlN, Si₃N₄ and HfO₂), by up to 3% with a higher cutoff and finer grids (9 centres), and by under 1% when relaxed further (10). In the first two of those tests, weaker couplings changed by up to 11% and 6%. All of those were at the Γ point. For five more centres in smaller cells of InGaZnO₄, In₂O₃ and ZnO, three of them at a mean-value point, the higher cutoff and finer grids changed none by over 4%. In narrower gaps the spin reaches further, and the errors are larger: for Se⁺ in Si, in PBEsol, 512 sites on a mesh changed the nearest Si's coupling by about 20%, and a weaker one by over a factor of two. Each PAW file was tested on a few small radicals or free ions, against all-electron X2C in PySCF in the same functional, with the coupling's operator by our own code. Each isotope below has VASP's error in a for the worst test with s-like spin, and for the worst with pure p or d spin, whose a comes from polarisation alone, where there was such a test. Those errors are percentages of the all-electron HSE06 value, and a positive one lies on the side away from zero. With p or d spin, much of r²SCAN's and PBEsol's difference from HSE06 in a is this error in the core's treatment, so b and the atoms' spins compare the functionals more fairly. The field gradients weren't tested in that way. Quadrupole couplings of B, Zn, Ga, Ge and In may be somewhat off. Searching 61 defects again, with three times the random moves, found a lower state at 7 of their 183 stable charges (4%).", "definitions": "Couplings are for H = S·A·I, with the state's whole spin S, and include the sign of the isotope's magnetic moment. The isotropic part a is the contact term. The axial part b is half of the dipolar principal value of largest size, so an axial tensor has a + 2b along its axis and a − b across it. At g = 2, 28.0 MHz splits a line by 1 mT. Vzz is the electric field gradient's principal value of largest size, and η is |Vxx − Vyy|/|Vzz|. In the methods other than HSE06, b and Vzz are from the principal values whose axes lie nearest to HSE06's. An atom's spin is the net spin, in electrons, of all the space that is nearer to it than to any other atom, so a vacancy's is shared among its neighbours. The parts by angular momentum are those within its PAW sphere, which misses much of a diffuse orbital and can take in some of a neighbour's. Places are in Å from the defect's middle. They and the axes are in the Cartesian frame of the primitive cell below. A small v is a vacancy.", "notes": ["The quadrupole coupling of Al may be somewhat too small, through its PAW file."], "structure_in_HSE06": {"in_words": "One Ca lies on a 4-fold site of Al, with 5 N at 2.18 to 2.92 Å. One Ga lies on a 4-fold site of Al, with 4 N at 1.91 to 1.95 Å. Those two atoms are 3.14 Å apart.", "atoms_as_element_x_y_z_spin": ["Ca -1.57 0.04 -0.07 0.05", "Ga 1.57 -0.04 0.07 -0.01", "N 3.08 0.93 -0.60 0.06", "N 1.45 -1.84 -0.59 0.00", "N 1.45 0.01 1.99 0.00", "N 0.24 1.14 -0.73 0.76", "N -3.42 1.03 -0.65 0.02", "N -1.65 -2.06 -0.65 0.01", "N -1.64 0.01 2.17 0.00"]}, "spin_on_all_atoms_by_element": {"HSE06": {"Al": 0.0, "Ca": 0.05, "Ga": -0.01, "N": 0.96}, "DD-PBE0": {"Al": 0.0, "Ca": 0.05, "Ga": -0.01, "N": 0.96}, "r²SCAN": {"Al": 0.0, "Ca": 0.05, "Ga": -0.01, "N": 0.96}, "PBEsol": {"Al": 0.01, "Ca": 0.05, "Ga": 0.0, "N": 0.94}, "PBEsol on the mesh": {"Al": 0.02, "Ca": 0.05, "Ga": 0.0, "N": 0.94}}, "isotopes": {"⁶⁹Ga": {"I": "3/2", "γ/2π_MHz/T": 10.248, "Q_barn": 0.171, "natural_abundance_percent": 60.108, "tests_on_radicals": {"with s-like spin": {"all_electron_a_in_HSE06_MHz": 1783, "VASP's_error_percent": {"HSE06": -1, "r²SCAN": -3, "PBEsol": 0}}, "with pure p spin": {"all_electron_a_in_HSE06_MHz": -310, "VASP's_error_percent": {"HSE06": 22, "r²SCAN": 31, "PBEsol": 5}}, "VASP's_error_in_b_in_HSE06_percent": -2}}, "⁴³Ca": {"I": "7/2", "γ/2π_MHz/T": -2.869, "Q_barn": -0.0408, "natural_abundance_percent": 0.135, "tests_on_radicals": {"with s-like spin": {"all_electron_a_in_HSE06_MHz": -299, "VASP's_error_percent": {"HSE06": 2, "r²SCAN": 3, "PBEsol": 3}}, "VASP's_error_in_b_in_HSE06_percent": -3}}, "¹⁴N": {"I": "1", "γ/2π_MHz/T": 3.078, "Q_barn": 0.02044, "natural_abundance_percent": 99.632, "tests_on_radicals": {"with s-like spin": {"all_electron_a_in_HSE06_MHz": 127, "VASP's_error_percent": {"HSE06": 2, "r²SCAN": 13, "PBEsol": 5}}, "with pure p spin": {"all_electron_a_in_HSE06_MHz": 26.2, "VASP's_error_percent": {"HSE06": 6, "r²SCAN": 67, "PBEsol": 22}}, "VASP's_error_in_b_in_HSE06_percent": 3}}, "²⁷Al": {"I": "5/2", "γ/2π_MHz/T": 11.103, "Q_barn": 0.1466, "natural_abundance_percent": 100.0, "tests_on_radicals": {"with s-like spin": {"all_electron_a_in_HSE06_MHz": 640, "VASP's_error_percent": {"HSE06": -1, "r²SCAN": -5, "PBEsol": 0}}, "with pure p spin": {"all_electron_a_in_HSE06_MHz": -118, "VASP's_error_percent": {"HSE06": 4, "r²SCAN": 11, "PBEsol": -4}}, "VASP's_error_in_b_in_HSE06_percent": 0}}}, "about_the_shells": "No symmetry was imposed on the runs. The approximate point group has those of the crystal's operations that keep the nearby atoms within 0.07 Å (0.2 Å in a flexible network, if its bonds match), and the main spins and their couplings within 15%, in HSE06 or on a mesh if one was run. Spins and tensors are averaged over it, since the supercell and its k-point often have less symmetry than the defect. Where they split like nuclei by more than that, the group found is too low. A shell is the nuclei of one element that lie about as far from the defect's middle and whose principal values match within about 5% of the largest, by symmetry or by chance. Its values are their mean, and its place, neighbours and axis are those of one of them. Only the defect's own atoms, those with the most spin and the most strongly coupled are given, and none that lies nearly as close to the defect's image in the next cell. The values are for one frozen structure, whose spin can be gathered on fewer atoms than ESR finds. A real centre that hops or tunnels between like distortions shows their average, and one on another of the host's sites may differ.", "approximate_point_group": "C1", "shells": [{"nucleus": "⁶⁹Ga", "count": 1, "role": "the defect's own", "place_Å": "1.57 -0.04 0.07", "from_the_nearest_atom_with_the_most_spin_Å": 1.95, "neighbours": "4 N at 1.91 to 1.95 Å", "spin_on_each_atom": {"HSE06": -0.008, "DD-PBE0": -0.008, "r²SCAN": -0.008, "PBEsol": -0.003, "PBEsol on the mesh": -0.002}, "spin_in_its_sphere_in_HSE06": {"s": -0.005, "p": -0.011, "d": 0.008}, "isotropic_a_MHz": {"HSE06": -96.4, "DD-PBE0": -95.3, "r²SCAN": -91.0, "PBEsol": -67.3, "PBEsol on the mesh": -67.7}, "axial_b_MHz": {"HSE06": 1.49, "DD-PBE0": 1.56, "r²SCAN": 2.29, "PBEsol": 3.32, "PBEsol on the mesh": 3.27}, "principal_values_in_HSE06_MHz": [-98.5, -97.3, -93.4], "axis_of_b_in_HSE06": "0.95 0.24 -0.20", "quadrupole_coupling_eQVzz/h_MHz": {"HSE06": 20.5, "DD-PBE0": 20.5, "r²SCAN": 18.1, "PBEsol": 14.9, "PBEsol on the mesh": 14.8}, "η_in_HSE06": 0.42}, {"nucleus": "⁴³Ca", "count": 1, "role": "the defect's own", "place_Å": "-1.57 0.04 -0.07", "from_the_nearest_atom_with_the_most_spin_Å": 2.22, "neighbours": "5 N at 2.18 to 2.92 Å", "spin_on_each_atom": {"HSE06": 0.047, "DD-PBE0": 0.047, "r²SCAN": 0.046, "PBEsol": 0.047, "PBEsol on the mesh": 0.045}, "spin_in_its_sphere_in_HSE06": {"s": 0.004, "p": 0.013, "d": 0.032}, "isotropic_a_MHz": {"PBEsol": 6.59, "PBEsol on the mesh": 2.38}, "axial_b_MHz": {"HSE06": -7.99, "DD-PBE0": -8.0, "r²SCAN": -8.11, "PBEsol": -8.16, "PBEsol on the mesh": -7.25}, "principal_values_in_HSE06_MHz": [-29.9, -6.01, -5.89], "axis_of_b_in_HSE06": "0.83 0.49 -0.26", "quadrupole_coupling_eQVzz/h_MHz": {"HSE06": -3.97, "DD-PBE0": -3.97, "r²SCAN": -3.73, "PBEsol": -3.59, "PBEsol on the mesh": -3.03}, "η_in_HSE06": 0.32}, {"nucleus": "¹⁴N", "count": 1, "role": "the one with the most spin in HSE06", "place_Å": "0.24 1.14 -0.73", "neighbours": "2 Al at 1.90 to 1.93 Å, 1 Ga at 1.95 Å and 1 Ca at 2.22 Å", "spin_on_each_atom": {"HSE06": 0.759, "DD-PBE0": 0.756, "r²SCAN": 0.693, "PBEsol": 0.544, "PBEsol on the mesh": 0.533}, "spin_in_its_sphere_in_HSE06": {"s": 0.019, "p": 0.501}, "isotropic_a_MHz": {"HSE06": 25.2, "DD-PBE0": 24.5, "r²SCAN": 44.1, "PBEsol": 15.9, "PBEsol on the mesh": 15.5}, "core's_part_of_a_in_HSE06_MHz": -36.1, "axial_b_MHz": {"HSE06": 36.1, "DD-PBE0": 36.0, "r²SCAN": 33.7, "PBEsol": 25.7, "PBEsol on the mesh": 25.0}, "principal_values_in_HSE06_MHz": [97.4, -11.2, -10.7], "axis_of_b_in_HSE06": "0.84 0.45 -0.30", "quadrupole_coupling_eQVzz/h_MHz": {"HSE06": 4.79, "DD-PBE0": 4.77, "r²SCAN": 4.2, "PBEsol": 2.86, "PBEsol on the mesh": 2.75}, "η_in_HSE06": 0.24}, {"nucleus": "²⁷Al", "count": 1, "place_Å": "-0.07 2.83 0.06", "from_the_nearest_atom_with_the_most_spin_Å": 1.9, "neighbours": "4 N at 1.86 to 1.90 Å", "spin_on_each_atom": {"HSE06": -0.004, "DD-PBE0": -0.004, "r²SCAN": -0.005, "PBEsol": -0.001, "PBEsol on the mesh": -0.001}, "spin_in_its_sphere_in_HSE06": {"s": -0.003, "p": -0.006, "d": 0.003}, "isotropic_a_MHz": {"HSE06": -27.5, "DD-PBE0": -27.3, "r²SCAN": -25.9, "PBEsol": -19.1, "PBEsol on the mesh": -18.6}, "axial_b_MHz": {"HSE06": 0.84, "DD-PBE0": 0.84, "r²SCAN": 0.55, "PBEsol": 0.48, "PBEsol on the mesh": 0.47}, "principal_values_in_HSE06_MHz": [-28.8, -27.9, -25.8], "axis_of_b_in_HSE06": "-0.18 0.88 0.45", "quadrupole_coupling_eQVzz/h_MHz": {"HSE06": 6.26, "DD-PBE0": 6.25, "r²SCAN": 5.56, "PBEsol": 4.92, "PBEsol on the mesh": 4.8}, "η_in_HSE06": 0.67}, {"nucleus": "²⁷Al", "count": 1, "place_Å": "-0.04 0.93 -2.63", "from_the_nearest_atom_with_the_most_spin_Å": 1.93, "neighbours": "4 N at 1.86 to 1.93 Å", "spin_on_each_atom": {"HSE06": -0.001, "DD-PBE0": -0.001, "r²SCAN": -0.003, "PBEsol": 0.002, "PBEsol on the mesh": 0.002}, "spin_in_its_sphere_in_HSE06": {"s": -0.003, "p": -0.005, "d": 0.003}, "isotropic_a_MHz": {"HSE06": -22.1, "DD-PBE0": -22.0, "r²SCAN": -21.5, "PBEsol": -15.6, "PBEsol on the mesh": -15.1}, "axial_b_MHz": {"HSE06": 0.93, "DD-PBE0": 0.92, "r²SCAN": 0.69, "PBEsol": 0.64, "PBEsol on the mesh": 0.64}, "principal_values_in_HSE06_MHz": [-23.5, -22.6, -20.3], "axis_of_b_in_HSE06": "0.33 0.23 0.92", "quadrupole_coupling_eQVzz/h_MHz": {"HSE06": 9.03, "DD-PBE0": 9.03, "r²SCAN": 8.32, "PBEsol": 7.58, "PBEsol on the mesh": 7.51}, "η_in_HSE06": 0.22}, {"nucleus": "¹⁴N", "count": 1, "place_Å": "3.08 0.93 -0.60", "from_the_nearest_atom_with_the_most_spin_Å": 2.85, "neighbours": "3 Al at 1.88 to 1.90 Å and 1 Ga at 1.91 Å", "spin_on_each_atom": {"HSE06": 0.062, "DD-PBE0": 0.063, "r²SCAN": 0.069, "PBEsol": 0.076, "PBEsol on the mesh": 0.076}, "spin_in_its_sphere_in_HSE06": {"s": 0.002, "p": 0.047}, "isotropic_a_MHz": {"HSE06": 3.56, "DD-PBE0": 3.45, "r²SCAN": 4.7, "PBEsol": 1.79, "PBEsol on the mesh": 2.08}, "core's_part_of_a_in_HSE06_MHz": -3.45, "axial_b_MHz": {"HSE06": 3.58, "DD-PBE0": 3.61, "r²SCAN": 3.93, "PBEsol": 4.06, "PBEsol on the mesh": 4.05}, "principal_values_in_HSE06_MHz": [10.7, -0.03, 0.01], "axis_of_b_in_HSE06": "1.00 0.07 -0.05", "quadrupole_coupling_eQVzz/h_MHz": {"HSE06": 1.25, "DD-PBE0": 1.26, "r²SCAN": 1.32, "PBEsol": 1.37, "PBEsol on the mesh": 1.34}, "η_in_HSE06": 0.03}, {"nucleus": "¹⁴N", "count": 1, "place_Å": "1.49 3.63 -0.57", "from_the_nearest_atom_with_the_most_spin_Å": 2.79, "neighbours": "4 Al at 1.86 to 1.91 Å", "spin_on_each_atom": {"HSE06": 0.054, "DD-PBE0": 0.054, "r²SCAN": 0.059, "PBEsol": 0.062, "PBEsol on the mesh": 0.057}, "spin_in_its_sphere_in_HSE06": {"s": 0.002, "p": 0.04}, "isotropic_a_MHz": {"HSE06": 3.74, "DD-PBE0": 3.64, "r²SCAN": 4.56, "PBEsol": 1.84, "PBEsol on the mesh": 2.0}, "core's_part_of_a_in_HSE06_MHz": -2.97, "axial_b_MHz": {"HSE06": 3.13, "DD-PBE0": 3.14, "r²SCAN": 3.38, "PBEsol": 3.33, "PBEsol on the mesh": 3.03}, "principal_values_in_HSE06_MHz": [10.0, 0.61, 0.6], "axis_of_b_in_HSE06": "0.43 0.90 0.06", "quadrupole_coupling_eQVzz/h_MHz": {"HSE06": 0.1, "DD-PBE0": 0.1, "r²SCAN": 0.1, "PBEsol": 0.09, "PBEsol on the mesh": 0.0}}, {"nucleus": "²⁷Al", "count": 1, "caution": "Some of these results are doubtful; see the notes after them.", "place_Å": "1.48 5.41 0.03", "from_the_nearest_atom_with_the_most_spin_Å": 4.51, "neighbours": "4 N at 1.87 to 1.90 Å", "spin_on_each_atom": {"HSE06": 0.005, "DD-PBE0": 0.005, "r²SCAN": 0.005, "PBEsol": 0.005, "PBEsol on the mesh": 0.005}, "spin_in_its_sphere_in_HSE06": {"p": 0.003, "d": 0.001}, "isotropic_a_MHz": {"HSE06": 3.11, "DD-PBE0": 3.3, "r²SCAN": 2.92, "PBEsol": 0.81, "PBEsol on the mesh": 3.49}, "axial_b_MHz": {"HSE06": 1.63, "DD-PBE0": 1.64, "r²SCAN": 1.74, "PBEsol": 1.8, "PBEsol on the mesh": 1.61}, "principal_values_in_HSE06_MHz": [6.36, 1.48, 1.48], "axis_of_b_in_HSE06": "-0.06 0.93 0.36", "quadrupole_coupling_eQVzz/h_MHz": {"HSE06": -2.37, "DD-PBE0": -2.37, "r²SCAN": -2.29, "PBEsol": -2.22, "PBEsol on the mesh": -2.02}, "η_in_HSE06": 0.77, "notes_on_the_results": {"caution": ["Between the one k-point and the mesh, PBEsol differs by over a third in this shell's largest hyperfine coupling, so every method is rough there."]}}], "agreement_between_methods": {"about": "Each is against HSE06. The overlap is 1 − Σ|s − s′|/Σ(|s| + |s′|) over all atoms, and is 1 where their spins are the same. The counts and the mean are over the shells above that have a principal value of 5 MHz or more in HSE06, and the mean is of the changes' sizes, in the principal value whose axis lies nearest to that of HSE06's largest. DD-PBE0 has nearly HSE06's share of exact exchange in this host, so their agreement is little test.", "DD-PBE0": {"overlap_of_the_atoms'_spins": 1.0, "shells_with_the_same_sign_of_a": "8 of 8", "same_strongest_shell": true, "mean_change_in_the_largest_principal_value_percent": 1}, "r²SCAN": {"overlap_of_the_atoms'_spins": 0.93, "shells_with_the_same_sign_of_a": "8 of 8", "same_strongest_shell": false, "mean_change_in_the_largest_principal_value_percent": 11}, "PBEsol": {"overlap_of_the_atoms'_spins": 0.79, "shells_with_the_same_sign_of_a": "7 of 8", "same_strongest_shell": true, "mean_change_in_the_largest_principal_value_percent": 30}}, "host_crystal": {"space_group": "P6_3mc", "primitive_cell_Å": ["3.1071 0.0000 0.0000", "-1.5536 2.6908 0.0000", "0.0000 0.0000 4.9789"], "supercell_matrix": [[-4, 0, 0], [1, -2, 2], [2, 5, 0]], "nearest_image_Å": 12.4}, "run_times": ["a rough start in PBEsol or PBEsol+U, an HSE06 relaxation, and the couplings in HSE06 and then in the three other methods, and in PBEsol on a mesh, in VASP (160 atoms): 2,827 s on 16 vCPUs (AMD EPYC)."]}